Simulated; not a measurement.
{"formula": "SrCaAg3", "space_group": "Cmcm", "property": "Bader charges", "method": {"name": "r²SCAN, with Bader's analysis of the density", "program": "our DFT code", "known_error": "In our tests on over 100 crystals, our DFT code's and VASP's mean charges of an element differed by 0.01 e in the median, and by about 0.3 e at most, in perchlorates, where our DFT code's match a calculation with all the electrons."}, "notes": ["Sites are numbered by element in the order of the structure's list, and are given only where an element's atoms differ by 0.05 e or more.", "A Bader charge is not an oxidation state: in a salt it's usually smaller, and in an alloy it also counts how the atoms share the space.", "Our own script averages the atoms' charges, and gives any maximum of the density on a bond between two like atoms of a non-metal or metalloid to those atoms.", "Electrons between the atoms, as in an electride, count as an atom's unless the density has a maximum there."], "structure": {"cell": {"a": 4.083, "b": 28.073, "c": 4.672}, "sites": [["Sr", "4c", 0, 0.0743, 0.25], ["Ca", "4c", 0, 0.7933, 0.25], ["Ag", "4c", 0, 0.3769, 0.25], ["Ag", "4c", 0, 0.4747, 0.25], ["Ag", "4c", 0, 0.6781, 0.25]], "relaxed_in": "r²SCAN", "starting_structure": "a calculated one from the Alexandria database"}, "values": {"mean_charges_e": {"Sr": 1.4, "Ca": 1.35, "Ag": -0.92}, "charges_of_unlike_sites_e": {"Ag1": -0.81, "Ag2": -0.7, "Ag3": -1.23}, "mean_basin_volumes_Å3": {"Sr": 20.6, "Ca": 16.4, "Ag": 32.3}}, "ground_state": {"method": "r²SCAN", "program": "our DFT code", "energy_above_hull_meV_per_atom": 13, "magnetic_order": "none"}, "run_times": {"this_property": ["Our DFT code, r²SCAN single point with Bader charges (10 atoms, 432 k-points): 13 s on 16 vCPUs (AMD EPYC)."]}}